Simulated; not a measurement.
{"material": "Ni₃B on GaAs(110)", "family": "metallic compounds on III–V and II–VI semiconductors", "design": {"semiconductor": "GaAs", "face": "(110)", "contact": "Ni3B"}, "name": "Ni₃B on GaAs(110)", "semiconductor": "GaAs", "semiconductor_face": "(110)", "contact": "Ni3B", "contact_structure": "relaxed from COD 8102955", "contact_space_group": "Pnma", "spin": "none, so any magnetic order is left out", "terminating_element": null, "segregated_element": null, "method": "Periodic cells of alternating semiconductor and contact, each with two interfaces and its own orientation of the contact, which takes the strain. The learned potential PET-MAD chose each cell's endings and arrangement. Our DFT code then relaxed all but the semiconductor's middle in r²SCAN (PAW, 480 eV). A barrier joins r²SCAN's Fermi level to the bulk's HSE06 band edges through the electrostatic potential in that middle, with spin–orbit coupling in the valence edge. It and the interface energy are means of the cell's two interfaces. The interface energy is against the bulk semiconductor and the strained contact, whose strain energy is the learned potential's, at the chemical potentials given, which are in the middle of any range that is left free, and against the pure element for any added atoms. That with no reservoir has each cell at the potentials that favour it least, of those that the two crystals allow. A relaxation has settled once its forces are under 0.12 eV/Å and the next step promises under 0.03 eV, or once they are under 0.35 eV/Å and two steps have gained under 0.03 eV.", "check_against_measurements": {"summary": "This method failed its comparison with measurements on such contacts. Against 47 published barriers of cleanly laid contacts on III–V crystals, nearly all pure metals and two on an antimony-covered face, it was 0.30 eV off (root mean square), and 0.19 eV too low on average. The difference between two contacts on one crystal was 0.22 eV off, which is worse than the 0.17 eV of predicting none, though the difference between two semiconductors under one metal did beat that. These compounds, the ordered alloys and interface energies are unchecked. So these values are this method's, and aren't known to be a real contact's.", "properties": {}}, "notes": ["with one cell, the barrier is that of the arrangement found, and another search could give a different one", "arsenic's chemical potential is against its layers as r²SCAN relaxed them, which lie much further apart than in grey arsenic", "every interface is clean and at 0 K; the search lets the outer 3 to 4 Å of each crystal mix, which for a reactive metal can take up most or all of the contact, as that may be only 11 Å thick", "the search is short and can miss the lowest arrangement, and the barriers have no image lowering or band bending", "the k-mesh is shifted to leave out the zone's centre, so states at a band's very edge aren't sampled; a negative barrier means that the Fermi level lies in the band, and its size is rough", "VASP supplied the band edges' small steps from the k-mesh to the true extrema, and the spin–orbit shift"], "electron_barrier_eV": 0.74, "hole_barrier_eV": 0.49, "hse06_band_gap_eV": 1.23, "interface_energy_J_per_m2": 1.0, "interface_energy_with_no_reservoir_J_per_m2": 1.19, "values_are": "means over the cells", "cells_without_a_result": 0, "barrier_standard_error_eV": 0.14, "barrier_standard_error_is": "from the 0.14 eV by which such a contact's cells usually scatter", "chemical_potentials_against_the_elements_eV": {"Ga": -0.45, "As": -0.45, "Ni": -0.16, "B": -0.48}, "cells": [{"contact_face": "(010)", "contact_strains_percent": [3.2, -1.3], "area_angstrom2": 91.0, "formula": "As52B40Ga52Ni133", "electron_barrier_eV": 0.74, "hole_barrier_eV": 0.49, "interface_energy_J_per_m2": 1.0, "k_mesh": [4, 2, 1], "largest_force_eV_per_angstrom": 0.055, "relaxation_settled": true, "thickest_mixed_layer_angstrom": 1.2, "contact_atoms": 173, "contact_atoms_over_3.6_angstrom_from_the_semiconductors": 115, "structure_from_the_learned_potential": {"lattice_angstrom": [[4.01, 5.671, 0.0], [-12.029, 5.671, 0.0], [1.983, -2.902, 43.519]], "species": ["Ni", "Ni", "Ni", "Ni", "Ni", "Ni", "Ni", "Ni", "B", "B", "B", "B", "Ni", "Ni", "Ni", "B", "B", "Ni", "B", "B", "Ni", "Ni", "Ni", "Ni", "Ni", "Ni", "Ni", "Ni", "Ni", "Ni", "Ni", "Ni", "Ni", "Ni", "Ni", "Ni", "Ni", "Ga", "Ga", "Ni", "As", "As", "Ga", "Ga", "As", "As", "As", "As", "As", "As", "Ga", "Ga", "Ga", "Ga", "Ga", "Ga", "Ga", "Ga", "As", "As", "As", "As", "Ga", "As", "Ga", "As", "Ga", "As", "Ga", "As", "Ga", "As", "Ga", "As", "Ga", "As", "Ga", "As", "Ga", "As", "Ga", "As", "Ga", "As", "Ga", "As", "Ga", "As", "Ga", "As", "Ga", "As", "Ga", "As", "Ga", "As", "Ga", "As", "Ga", "As", "Ga", "As", "Ga", "As", "Ga", "As", "Ga", "As", "Ga", "As", "Ga", "As", "Ga", "As", "Ga", "As", "Ga", "As", "As", "As", "As", "As", "Ga", "Ga", "Ga", "Ga", "Ga", "Ga", "Ga", "As", "As", "Ga", "As", "As", "Ga", "As", "As", "Ni", "Ga", "Ga", "As", "Ni", "Ga", "Ni", "As", "Ni", "Ni", "Ni", "Ni", "Ni", "Ni", "Ni", "Ni", "Ni", "Ni", "Ni", "Ni", "Ni", "B", "Ni", "Ni", "Ni", "B", "B", "B", "Ni", "Ni", "Ni", "Ni", "B", "B", "B", "B", "Ni", "Ni", "Ni", "Ni", "Ni", "Ni", "Ni", "Ni", "Ni", "Ni", "Ni", "Ni", "Ni", "Ni", "Ni", "Ni", "Ni", "Ni", "Ni", "Ni", "Ni", "Ni", "Ni", "Ni", "B", "B", "B", "B", "B", "B", "B", "B", "Ni", "Ni", "Ni", "Ni", "Ni", "Ni", "Ni", "Ni", "Ni", "Ni", "Ni", "Ni", "Ni", "Ni", "Ni", "Ni", "Ni", "Ni", "Ni", "Ni", "Ni", "Ni", "Ni", "Ni", "B", "B", "B", "B", "B", "B", "B", "B", "Ni", "Ni", "Ni", "Ni", "Ni", "Ni", "Ni", "Ni", "Ni", "Ni", "Ni", "Ni", "Ni", "Ni", "Ni", "Ni", "Ni", "Ni", "Ni", "Ni", "Ni", "Ni", "Ni", "Ni", "B", "B", "B", "B", "B", "B", "B", "B", "Ni", "Ni", "Ni", "Ni", "Ni", "Ni", "Ni", "Ni"], "cartesian_positions_angstrom": [[-9.359, 7.833, -16.476], [-6.987, 9.41, -16.474], [-6.044, 5.123, -16.472], [-3.344, 4.974, -16.464], [1.632, 6.373, -16.436], [0.007, 2.292, -16.431], [-4.391, 9.249, -16.45], [-1.05, 6.496, -16.435], [-7.699, 7.885, -15.385], [-4.671, 5.942, -15.368], [-6.792, 3.677, -15.35], [0.327, 7.357, -15.257], [-9.067, 10.114, -15.243], [-2.102, 2.942, -15.255], [-10.811, 6.184, -15.247], [-0.762, 0.806, -15.223], [-1.782, 4.99, -15.226], [-4.864, 3.297, -15.227], [1.452, 3.065, -15.185], [-5.622, 10.227, -15.206], [-5.773, 7.565, -15.193], [-8.056, 5.851, -15.194], [0.194, 4.614, -15.161], [-3.092, 7.316, -15.188], [-7.019, 9.325, -14.056], [-9.118, 7.795, -14.025], [-3.457, 5.113, -14.051], [-0.015, 2.304, -14.0], [1.607, 6.381, -13.99], [-1.04, 6.499, -14.0], [-4.21, 9.233, -13.928], [-6.032, 5.094, -13.931], [-9.664, 5.492, -13.294], [-8.183, 11.365, -13.152], [-3.645, 2.674, -13.215], [-1.422, 4.147, -13.186], [1.679, 3.994, -13.171], [-4.607, 7.014, -13.137], [-2.029, 8.407, -12.891], [-6.889, 7.326, -12.586], [0.19, 5.452, -12.315], [-7.699, 5.125, -12.275], [-10.623, 7.417, -12.171], [-1.522, 1.995, -12.147], [-8.276, 9.322, -12.096], [-3.339, 4.45, -11.904], [-6.004, 7.148, -10.248], [-2.029, 7.409, -10.179], [-10.085, 6.876, -9.892], [-1.858, 1.369, -9.845], [-0.05, 6.0, -9.917], [-8.047, 11.064, -10.029], [-3.916, 5.863, -9.907], [-7.923, 5.683, -9.856], [-6.021, 8.442, -8.097], [-10.092, 8.48, -8.026], [-1.986, 8.535, -8.02], [-1.958, 2.916, -7.963], [0.003, 4.334, -8.081], [-3.985, 4.29, -8.02], [-8.028, 4.199, -7.966], [-8.043, 9.789, -7.98], [-8.019, 5.671, -6.015], [-6.015, 7.088, -6.015], [-4.01, 5.671, -6.015], [-2.005, 7.088, -6.015], [0.0, 0.0, -6.015], [-10.024, 7.088, -6.015], [0.0, 5.671, -6.015], [-2.005, 1.418, -6.015], [-6.015, 8.506, -4.01], [-8.019, 4.253, -4.01], [-6.015, 2.835, -4.01], [-4.01, 4.253, -4.01], [2.005, 2.835, -4.01], [-8.019, 9.924, -4.01], [-2.005, 2.835, -4.01], [0.0, 4.253, -4.01], [-8.019, 5.671, -2.005], [-6.015, 7.088, -2.005], [-4.01, 5.671, -2.005], [-2.005, 7.088, -2.005], [-12.029, 5.671, -2.005], [-10.024, 7.088, -2.005], [0.0, 5.671, -2.005], [-2.005, 1.418, -2.005], [-6.015, 8.506, 0.0], [-8.019, 4.253, 0.0], [-6.015, 2.835, 0.0], [-4.01, 4.253, 0.0], [2.005, 2.835, 0.0], [-8.019, 9.924, 0.0], [-2.005, 2.835, 0.0], [0.0, 4.253, 0.0], [-8.019, 5.671, 2.005], [-6.015, 7.088, 2.005], [-4.01, 5.671, 2.005], [-2.005, 7.088, 2.005], [0.0, 0.0, 2.005], [-10.024, 7.088, 2.005], [0.0, 5.671, 2.005], [-2.005, 1.418, 2.005], [-6.015, 8.506, 4.01], [-8.019, 4.253, 4.01], [-6.015, 2.835, 4.01], [-4.01, 4.253, 4.01], [-10.024, 8.506, 4.01], [-8.019, 9.924, 4.01], [-2.005, 2.835, 4.01], [0.0, 4.253, 4.01], [-8.019, 5.671, 6.015], [-6.015, 7.088, 6.015], [-4.01, 5.671, 6.015], [-2.005, 7.088, 6.015], [0.0, 0.0, 6.015], [-10.024, 7.088, 6.015], [0.0, 5.671, 6.015], [-2.005, 1.418, 6.015], [-0.002, 4.128, 7.898], [-8.004, 9.902, 7.967], [-8.036, 4.243, 8.044], [-4.02, 4.33, 8.089], [-1.982, 8.57, 7.992], [-2.063, 2.843, 8.015], [-9.989, 8.467, 8.03], [-6.033, 8.458, 8.121], [0.014, 5.539, 9.815], [-7.945, 11.312, 9.942], [-8.052, 5.73, 9.99], [-2.01, 1.285, 9.914], [-1.896, 7.068, 9.913], [-4.046, 5.896, 10.02], [-10.026, 7.183, 10.117], [-6.088, 7.239, 10.348], [-7.971, 9.744, 11.826], [0.02, 4.089, 11.877], [-8.514, 4.318, 12.085], [-10.064, 8.32, 12.141], [-2.543, 1.793, 12.208], [-1.46, 7.663, 12.234], [-3.757, 5.245, 12.406], [-6.102, 8.358, 12.542], [-8.145, 7.028, 13.007], [-2.0, 3.99, 13.15], [-11.406, 6.71, 13.249], [2.372, 5.325, 13.253], [-3.52, 8.33, 13.262], [-0.125, 5.824, 13.298], [-5.424, 4.086, 13.342], [-6.03, 10.624, 13.937], [-5.052, 6.477, 13.974], [-2.404, 6.33, 14.022], [-8.302, 9.126, 14.056], [-7.493, 5.016, 14.046], [0.81, 3.545, 14.07], [-3.884, 2.384, 14.096], [-1.296, 1.97, 14.224], [-9.857, 7.414, 15.126], [2.327, 4.398, 15.181], [-3.796, 4.642, 15.208], [-4.894, 8.847, 15.217], [-7.108, 7.2, 15.228], [-5.802, 4.956, 15.244], [-3.684, 7.276, 15.267], [-0.772, 6.503, 15.281], [-8.103, 11.375, 15.296], [-2.08, 8.525, 15.307], [1.193, 6.043, 15.34], [-1.054, 4.447, 15.353], [-6.82, 9.24, 15.354], [-2.561, 3.122, 15.392], [-8.689, 5.851, 15.384], [0.233, 2.133, 15.496], [-5.067, 6.442, 16.458], [1.013, 3.647, 16.508], [-10.066, 5.026, 16.488], [-8.445, 9.15, 16.502], [-7.368, 4.888, 16.485], [-2.372, 6.339, 16.502], [-3.998, 2.226, 16.522], [-1.386, 2.084, 16.617], [-5.225, 4.159, 17.28], [-6.277, 8.392, 17.295], [-11.256, 6.983, 17.326], [-0.219, 5.596, 17.351], [-2.574, 4.063, 17.328], [-3.613, 8.265, 17.285], [-8.612, 6.85, 17.286], [2.458, 5.451, 17.349], [-3.812, 5.844, 18.525], [-4.802, 10.07, 18.522], [-9.816, 8.668, 18.55], [1.206, 7.247, 18.579], [-6.533, 6.136, 18.516], [-7.525, 10.385, 18.538], [-0.499, 3.333, 18.561], [-1.522, 7.594, 18.521], [-1.833, 5.548, 18.555], [-6.833, 4.077, 18.503], [-7.852, 8.34, 18.53], [-0.823, 1.274, 18.574], [-3.951, 3.2, 18.542], [-4.977, 7.444, 18.524], [-9.965, 6.005, 18.543], [1.064, 4.618, 18.561], [-2.57, 4.037, 19.76], [-3.583, 8.282, 19.74], [-8.584, 6.857, 19.746], [2.453, 5.444, 19.78], [-5.251, 4.164, 19.748], [-6.257, 8.402, 19.754], [-11.249, 6.984, 19.775], [-0.235, 5.577, 19.788], [-2.377, 6.349, 20.55], [-7.391, 4.918, 20.55], [-8.389, 9.165, 20.57], [-1.36, 2.092, 20.57], [-5.054, 6.467, 20.556], [-10.055, 5.037, 20.564], [0.972, 3.626, 20.581], [-4.053, 2.225, 20.573], [-3.82, 4.668, 21.778], [-4.822, 8.916, 21.78], [-9.826, 7.49, 21.792], [1.197, 6.086, 21.792], [-1.092, 4.34, 21.79], [-2.101, 8.603, 21.777], [-7.113, 7.176, 21.784], [-8.102, 11.425, 21.797], [-3.668, 7.304, 21.777], [-8.676, 5.875, 21.785], [2.353, 4.468, 21.798], [-2.662, 3.05, 21.79], [-5.793, 4.978, 21.775], [-6.795, 9.225, 21.793], [0.231, 2.129, 21.8], [-0.777, 6.389, 21.781], [-5.05, 6.47, 22.996], [-10.058, 5.045, 23.01], [0.969, 3.621, 23.014], [-4.047, 2.21, 23.006], [-2.374, 6.343, 23.001], [-7.381, 4.923, 23.011], [-8.39, 9.169, 23.025], [-1.372, 2.08, 23.018], [-5.238, 4.161, 23.798], [-6.248, 8.411, 23.807], [-11.263, 6.983, 23.819], [-0.236, 5.568, 23.803], [-2.573, 4.03, 23.808], [-3.574, 8.288, 23.811], [-8.586, 6.861, 23.824], [2.438, 5.439, 23.821], [-3.799, 5.847, 25.015], [-4.803, 10.087, 25.038], [-9.824, 8.657, 25.045], [1.211, 7.236, 25.032], [-6.514, 6.169, 25.031], [-7.531, 10.404, 25.056], [-0.519, 3.299, 25.031], [-1.518, 7.567, 25.022], [-1.837, 5.526, 25.018], [-6.836, 4.12, 25.018], [-7.847, 8.354, 25.04], [-0.825, 1.242, 25.052], [-3.952, 3.18, 25.019], [-4.948, 7.472, 25.045], [-9.967, 6.027, 25.045], [1.042, 4.594, 25.031], [-2.581, 4.033, 26.247], [-3.546, 8.31, 26.26], [-8.58, 6.866, 26.269], [2.409, 5.417, 26.26], [-5.237, 4.17, 26.244], [-6.253, 8.43, 26.261], [-11.252, 6.979, 26.278], [-0.259, 5.562, 26.25]]}, "structure_relaxed_in_r2scan": {"lattice_angstrom": [[4.01, 5.671, 0.0], [-12.029, 5.671, 0.0], [1.987, -2.905, 43.517]], "species": ["Ni", "Ni", "Ni", "Ni", "Ni", "Ni", "Ni", "Ni", "B", "B", "B", "B", "Ni", "Ni", "Ni", "B", "B", "Ni", "B", "B", "Ni", "Ni", "Ni", "Ni", "Ni", "Ni", "Ni", "Ni", "Ni", "Ni", "Ni", "Ni", "Ni", "Ni", "Ni", "Ni", "Ni", "Ga", "Ga", "Ni", "As", "As", "Ga", "Ga", "As", "As", "As", "As", "As", "As", "Ga", "Ga", "Ga", "Ga", "Ga", "Ga", "Ga", "Ga", "As", "As", "As", "As", "Ga", "As", "Ga", "As", "Ga", "As", "Ga", "As", "Ga", "As", "Ga", "As", "Ga", "As", "Ga", "As", "Ga", "As", "Ga", "As", "Ga", "As", "Ga", "As", "Ga", "As", "Ga", "As", "Ga", "As", "Ga", "As", "Ga", "As", "Ga", "As", "Ga", "As", "Ga", "As", "Ga", "As", "Ga", "As", "Ga", "As", "Ga", "As", "Ga", "As", "Ga", "As", "Ga", "As", "Ga", "As", "As", "As", "As", "As", "Ga", "Ga", "Ga", "Ga", "Ga", "Ga", "Ga", "As", "As", "Ga", "As", "As", "Ga", "As", "As", "Ni", "Ga", "Ga", "As", "Ni", "Ga", "Ni", "As", "Ni", "Ni", "Ni", "Ni", "Ni", "Ni", "Ni", "Ni", "Ni", "Ni", "Ni", "Ni", "Ni", "B", "Ni", "Ni", "Ni", "B", "B", "B", "Ni", "Ni", "Ni", "Ni", "B", "B", "B", "B", "Ni", "Ni", "Ni", "Ni", "Ni", "Ni", "Ni", "Ni", "Ni", "Ni", "Ni", "Ni", "Ni", "Ni", "Ni", "Ni", "Ni", "Ni", "Ni", "Ni", "Ni", "Ni", "Ni", "Ni", "B", "B", "B", "B", "B", "B", "B", "B", "Ni", "Ni", "Ni", "Ni", "Ni", "Ni", "Ni", "Ni", "Ni", "Ni", "Ni", "Ni", "Ni", "Ni", "Ni", "Ni", "Ni", "Ni", "Ni", "Ni", "Ni", "Ni", "Ni", "Ni", "B", "B", "B", "B", "B", "B", "B", "B", "Ni", "Ni", "Ni", "Ni", "Ni", "Ni", "Ni", "Ni", "Ni", "Ni", "Ni", "Ni", "Ni", "Ni", "Ni", "Ni", "Ni", "Ni", "Ni", "Ni", "Ni", "Ni", "Ni", "Ni", "B", "B", "B", "B", "B", "B", "B", "B", "Ni", "Ni", "Ni", "Ni", "Ni", "Ni", "Ni", "Ni"], "cartesian_positions_angstrom": [[-9.354, 7.857, -16.478], [-6.99, 9.41, -16.484], [-6.04, 5.124, -16.471], [-3.356, 4.982, -16.46], [1.628, 6.388, -16.439], [0.016, 2.302, -16.429], [-4.384, 9.27, -16.457], [-1.049, 6.494, -16.427], [-7.694, 7.879, -15.386], [-4.68, 5.959, -15.356], [-6.791, 3.684, -15.344], [0.328, 7.365, -15.253], [-9.069, 10.122, -15.257], [-2.086, 2.941, -15.25], [-10.812, 6.199, -15.267], [-0.767, 0.826, -15.233], [-1.784, 4.996, -15.227], [-4.856, 3.318, -15.248], [1.454, 3.063, -15.179], [-5.634, 10.21, -15.206], [-5.76, 7.598, -15.198], [-8.06, 5.835, -15.19], [0.208, 4.633, -15.171], [-3.08, 7.319, -15.191], [-7.054, 9.335, -14.073], [-9.112, 7.783, -14.036], [-3.454, 5.127, -14.048], [-0.007, 2.324, -13.987], [1.608, 6.381, -13.982], [-1.023, 6.494, -13.994], [-4.195, 9.239, -13.923], [-6.023, 5.087, -13.924], [-9.7, 5.475, -13.316], [-8.202, 11.374, -13.201], [-3.633, 2.687, -13.248], [-1.443, 4.14, -13.214], [1.714, 3.985, -13.174], [-4.606, 7.017, -13.133], [-2.028, 8.4, -12.886], [-6.861, 7.397, -12.52], [0.193, 5.416, -12.321], [-7.72, 5.192, -12.312], [-10.597, 7.411, -12.176], [-1.529, 1.99, -12.15], [-8.24, 9.37, -12.062], [-3.361, 4.455, -11.9], [-6.013, 7.152, -10.228], [-2.042, 7.412, -10.18], [-10.09, 6.86, -9.886], [-1.853, 1.355, -9.848], [-0.055, 6.003, -9.933], [-8.044, 11.039, -9.97], [-3.929, 5.859, -9.914], [-7.922, 5.665, -9.877], [-6.014, 8.435, -8.089], [-10.107, 8.468, -8.024], [-1.985, 8.532, -8.018], [-1.959, 2.91, -7.964], [0.002, 4.338, -8.084], [-3.987, 4.289, -8.02], [-8.03, 4.199, -7.96], [-8.049, 9.77, -7.932], [-8.019, 5.671, -6.015], [-6.015, 7.088, -6.015], [-4.01, 5.671, -6.015], [-2.005, 7.088, -6.015], [0.0, 0.0, -6.015], [-10.024, 7.088, -6.015], [0.0, 5.671, -6.015], [-2.005, 1.418, -6.015], [-6.015, 8.506, -4.01], [-8.019, 4.253, -4.01], [-6.015, 2.835, -4.01], [-4.01, 4.253, -4.01], [2.005, 2.835, -4.01], [-8.019, 9.924, -4.01], [-2.005, 2.835, -4.01], [0.0, 4.253, -4.01], [-8.019, 5.671, -2.005], [-6.015, 7.088, -2.005], [-4.01, 5.671, -2.005], [-2.005, 7.088, -2.005], [-12.029, 5.671, -2.005], [-10.024, 7.088, -2.005], [0.0, 5.671, -2.005], [-2.005, 1.418, -2.005], [-6.015, 8.506, 0.0], [-8.019, 4.253, 0.0], [-6.015, 2.835, 0.0], [-4.01, 4.253, 0.0], [2.005, 2.835, 0.0], [-8.019, 9.924, 0.0], [-2.005, 2.835, 0.0], [0.0, 4.253, 0.0], [-8.019, 5.671, 2.005], [-6.015, 7.088, 2.005], [-4.01, 5.671, 2.005], [-2.005, 7.088, 2.005], [0.0, 0.0, 2.005], [-10.024, 7.088, 2.005], [0.0, 5.671, 2.005], [-2.005, 1.418, 2.005], [-6.015, 8.506, 4.01], [-8.019, 4.253, 4.01], [-6.015, 2.835, 4.01], [-4.01, 4.253, 4.01], [-10.024, 8.506, 4.01], [-8.019, 9.924, 4.01], [-2.005, 2.835, 4.01], [0.0, 4.253, 4.01], [-8.019, 5.671, 6.015], [-6.015, 7.088, 6.015], [-4.01, 5.671, 6.015], [-2.005, 7.088, 6.015], [0.0, 0.0, 6.015], [-10.024, 7.088, 6.015], [0.0, 5.671, 6.015], [-2.005, 1.418, 6.015], [-0.007, 4.126, 7.889], [-8.0, 9.918, 7.968], [-8.038, 4.247, 8.035], [-4.021, 4.335, 8.079], [-1.984, 8.575, 7.977], [-2.07, 2.841, 8.009], [-9.98, 8.483, 8.021], [-6.038, 8.46, 8.114], [-0.001, 5.531, 9.816], [-7.955, 11.337, 9.959], [-8.058, 5.732, 9.99], [-2.037, 1.289, 9.898], [-1.902, 7.07, 9.892], [-4.05, 5.904, 10.015], [-10.013, 7.199, 10.103], [-6.103, 7.244, 10.326], [-7.946, 9.783, 11.851], [-0.019, 4.075, 11.882], [-8.511, 4.326, 12.087], [-10.043, 8.361, 12.119], [-2.541, 1.759, 12.214], [-1.486, 7.66, 12.222], [-3.771, 5.236, 12.394], [-6.105, 8.343, 12.495], [-8.152, 7.017, 13.029], [-2.021, 3.97, 13.16], [-11.363, 6.732, 13.27], [2.363, 5.315, 13.273], [-3.533, 8.318, 13.271], [-0.124, 5.808, 13.304], [-5.408, 4.073, 13.362], [-6.022, 10.598, 13.924], [-5.044, 6.471, 13.966], [-2.394, 6.312, 14.008], [-8.317, 9.123, 14.057], [-7.477, 5.002, 14.056], [0.831, 3.535, 14.071], [-3.906, 2.381, 14.094], [-1.281, 1.958, 14.214], [-9.834, 7.421, 15.159], [2.322, 4.406, 15.202], [-3.783, 4.653, 15.215], [-4.879, 8.854, 15.245], [-7.097, 7.2, 15.233], [-5.795, 4.967, 15.25], [-3.68, 7.272, 15.244], [-0.771, 6.505, 15.283], [-8.085, 11.354, 15.288], [-2.084, 8.533, 15.311], [1.196, 6.061, 15.344], [-1.046, 4.443, 15.35], [-6.819, 9.246, 15.35], [-2.56, 3.119, 15.367], [-8.68, 5.844, 15.376], [0.248, 2.12, 15.501], [-5.056, 6.445, 16.453], [1.004, 3.644, 16.515], [-10.054, 5.021, 16.49], [-8.441, 9.146, 16.502], [-7.365, 4.892, 16.49], [-2.37, 6.352, 16.495], [-3.987, 2.227, 16.52], [-1.373, 2.105, 16.606], [-5.23, 4.157, 17.28], [-6.285, 8.377, 17.299], [-11.261, 6.968, 17.325], [-0.235, 5.584, 17.349], [-2.576, 4.072, 17.326], [-3.619, 8.262, 17.296], [-8.601, 6.847, 17.298], [2.45, 5.449, 17.341], [-3.821, 5.836, 18.523], [-4.807, 10.064, 18.525], [-9.829, 8.65, 18.553], [1.2, 7.24, 18.576], [-6.536, 6.127, 18.521], [-7.536, 10.379, 18.532], [-0.509, 3.328, 18.567], [-1.526, 7.586, 18.52], [-1.837, 5.543, 18.555], [-6.831, 4.066, 18.504], [-7.858, 8.34, 18.538], [-0.826, 1.269, 18.563], [-3.951, 3.2, 18.529], [-4.982, 7.442, 18.526], [-9.968, 6.007, 18.541], [1.062, 4.616, 18.554], [-2.581, 4.039, 19.757], [-3.588, 8.281, 19.739], [-8.59, 6.856, 19.746], [2.444, 5.445, 19.773], [-5.251, 4.151, 19.748], [-6.26, 8.388, 19.759], [-11.256, 6.97, 19.774], [-0.237, 5.568, 19.785], [-2.371, 6.354, 20.547], [-7.381, 4.921, 20.551], [-8.384, 9.173, 20.565], [-1.356, 2.098, 20.568], [-5.044, 6.461, 20.56], [-10.053, 5.033, 20.563], [0.979, 3.622, 20.58], [-4.045, 2.221, 20.571], [-3.807, 4.674, 21.783], [-4.81, 8.925, 21.781], [-9.816, 7.496, 21.79], [1.207, 6.094, 21.791], [-1.085, 4.346, 21.787], [-2.093, 8.606, 21.774], [-7.105, 7.176, 21.785], [-8.099, 11.427, 21.794], [-3.661, 7.306, 21.775], [-8.672, 5.874, 21.782], [2.356, 4.467, 21.794], [-2.656, 3.05, 21.786], [-5.787, 4.981, 21.778], [-6.791, 9.226, 21.79], [0.236, 2.13, 21.795], [-0.774, 6.395, 21.779], [-5.04, 6.472, 22.993], [-10.052, 5.043, 23.006], [0.975, 3.619, 23.008], [-4.041, 2.211, 23.002], [-2.368, 6.352, 23.0], [-7.377, 4.933, 23.011], [-8.386, 9.178, 23.021], [-1.366, 2.089, 23.014], [-5.246, 4.149, 23.798], [-6.254, 8.403, 23.801], [-11.269, 6.972, 23.815], [-0.239, 5.558, 23.8], [-2.575, 4.031, 23.811], [-3.578, 8.292, 23.811], [-8.596, 6.862, 23.823], [2.433, 5.44, 23.82], [-3.808, 5.836, 25.009], [-4.813, 10.081, 25.035], [-9.838, 8.647, 25.042], [1.206, 7.232, 25.027], [-6.52, 6.167, 25.023], [-7.535, 10.399, 25.056], [-0.525, 3.292, 25.031], [-1.522, 7.563, 25.019], [-1.841, 5.526, 25.014], [-6.84, 4.12, 25.02], [-7.854, 8.353, 25.031], [-0.825, 1.232, 25.049], [-3.953, 3.186, 25.02], [-4.952, 7.476, 25.04], [-9.972, 6.031, 25.047], [1.039, 4.593, 25.027], [-2.581, 4.039, 26.249], [-3.552, 8.315, 26.254], [-8.588, 6.876, 26.259], [2.4, 5.418, 26.256], [-5.242, 4.157, 26.248], [-6.266, 8.424, 26.254], [-11.264, 6.973, 26.277], [-0.264, 5.547, 26.247]]}}], "notes_on_the_results": {"notes": ["the search could add or remove atoms at the chemical potentials given, as if from a reservoir, and the interface energy includes what that gained; had the two crystals been their only source, with pure elements left over, the same cells would give 1.19 J/m², or less if those elements reacted in turn", "the calculated gap is 0.2 to 0.4 eV narrower than the measured one"]}, "run_times": ["structure search with the learned potential PET-MAD, 3 runs (169 to 277 atoms): 1,144 to 1,508 s each on 16 vCPUs (AMD EPYC).", "r²SCAN relaxation in our DFT code (277 atoms): 349 s on 60 vCPUs (AMD EPYC).", "r²SCAN single point in our DFT code (277 atoms): 1,353 s on 60 vCPUs (AMD EPYC)."]}